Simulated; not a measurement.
{"formula": "RhPdZn2", "space_group": "P4/mmm", "property": "electric field gradients and quadrupole couplings", "method": {"name": "r²SCAN", "program": "our DFT code", "known_error": "In our tests on 74 crystals, 83 quadrupole couplings of various elements lay typically 10% from the measured ones, and within 25% four times in five, though small ones can be far off."}, "notes": ["The gradients are for atoms at rest. Vzz is the tensor's principal value of largest size. A coupling is the size of eQVzz/h, for the isotope's tabulated quadrupole moment Q (Stone, IAEA, INDC(NDS)-0833, 2021).", "The gradient at Pd is what is left of large parts that cancel. In our repeats of gradients over 0.3 × 10²¹ V/m² that passed our other checks, our DFT code's and VASP's sizes differed by over a quarter at 3 of 36 sites of Pd and 12 of 55 of Pt."], "caution": "Some of these results are doubtful; see the notes after them.", "structure": {"cell": {"a": 3.007, "c": 6.001}, "sites": [["Rh", "1a", 0, 0, 0], ["Pd", "1b", 0, 0, 0.5], ["Zn", "2h", 0.5, 0.5, 0.2419]], "relaxed_in": "r²SCAN", "starting_structure": "a calculated one from the Alexandria database"}, "values": {"sites": {"Rh": {"Vzz_1e21_V_per_m2": 1.2, "asymmetry": 0.0}, "Pd": {"Vzz_1e21_V_per_m2": -2.68, "asymmetry": 0.0, "isotope": "105Pd", "quadrupole_coupling_size_MHz": 42.7, "highest_NQR_line_MHz": 12.8}, "Zn": {"Vzz_1e21_V_per_m2": 0.58, "asymmetry": 0.0, "Vzz_axis": "along c", "isotope": "67Zn", "quadrupole_coupling_size_MHz": 1.72, "highest_NQR_line_MHz": 0.517}}}, "ground_state": {"method": "r²SCAN", "program": "our DFT code", "energy_above_hull_meV_per_atom": 0, "magnetic_order": "none"}, "notes_on_the_results": {"notes": ["At Rh and Pd, a coarser mesh of k-points may change the gradient by up to a quarter, or by 0.04 × 10²¹ V/m² where it is small."]}, "run_times": {"this_property": ["Our DFT code, r²SCAN single point with electric field gradients (4 atoms, 17,576 k-points): 19 s on 16 vCPUs (AMD EPYC).", "Our DFT code, r²SCAN single point with electric field gradients (4 atoms, 7,056 k-points): 25 s on 4 vCPUs (AMD EPYC).", "Together these used 6.7 vCPU-minutes."]}}